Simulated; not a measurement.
{"formula": "Cu2CoCrO4", "space_group": "P-3m1", "property": "effective masses", "method": {"name": "r²SCAN+U without spin–orbit coupling or phonons, as the bare bands' conductivity masses, averaged over each edge's carriers at 300 K", "program": "The DFT code and BoltzTraP2 26.3.1"}, "notes": ["A carrier's mass is the harmonic mean over directions.", "The distance to the next band is the least at one k-point, among the states within 0.1 eV of the edge.", "The masses are averaged over magnetic domains.", "The moments are held in their order, which a real crystal may have lost at 300 K. Another order, even of nearly the same energy, can halve or double a heavy mass.", "Values are capped at 50 mₑ. A heavier mass is only rough, and the interpolation's noise can make it far too light.", "The magnetic cell is 4 times as large as the crystal's primitive cell. That folds the bands, so the next band can be the same one, brought from another wavevector.", "These masses can depend strongly on the U, and with the same U two codes differed by a quarter in one of our tests. Real carriers in such a crystal may hop as small polarons, which are left out.", "The remaining notes are on the crystal's structure and ground state.", "r²SCAN binds monovalent Cu in oxides too weakly against divalent Cu and the metal, by about 0.1 eV for each Cu atom in our test against measurement. So it makes Cu₂O unstable against CuO and Cu, though the real one is stable.", "In our tests on oxides, the gap in r²SCAN with a U missed measured ones by 0.5 eV on average, and was about as often too wide as too narrow.", "r²SCAN+U can choose the wrong magnetic order, or give one to a crystal that really has none."], "caution": "Some of these results are doubtful; see the notes after them.", "structure": {"cell": {"a": 2.898, "c": 11.349}, "sites": [["Cu", "2d", "1/3", "2/3", 0.2453], ["Co", "1a", 0, 0, 0], ["Cr", "1b", 0, 0, 0.5], ["O", "2d", "1/3", "2/3", 0.0841], ["O", "2d", "1/3", "2/3", 0.4078]], "relaxed_in": "r²SCAN+U (U = 2.3 eV on Co and 1 eV on Cr)", "starting_structure": "a calculated one from the Open Quantum Materials Database"}, "values": {"electron_mass_mₑ": 1.4, "electron_masses_by_direction_mₑ": {"in the ab plane": 1.2, "along c": 2.8}, "electron_density_of_states_mass_mₑ": 4.5, "effective_density_of_conduction_states_at_300_K_per_cm3": 2.4e+20, "distance_to_the_next_conduction_band_of_its_spin_eV": 0.02, "hole_mass_mₑ": 4.7, "hole_masses_by_direction_mₑ": {"in the ab plane": 3.2, "along c": "over 50"}, "hole_density_of_states_mass_mₑ": 10, "effective_density_of_valence_states_at_300_K_per_cm3": 8.1e+20, "distance_to_the_next_valence_band_of_its_spin_eV": 0.0}, "ground_state": {"method": "r²SCAN+U", "program": "dft", "energy_above_hull_meV_per_atom": 17, "magnetic_order": "antiferromagnetic"}, "notes_on_the_results": {"notes": ["Holes: 3.18 mₑ in the ab plane and 71 along c, with a harmonic mean of 4.66. Their density-of-states mass, with all bands and valleys, is 10.1 mₑ. At the edge's own wavevector, the next band of its spin lies 0.03 eV lower. Among the states within 0.1 eV of the edge, that vertical distance falls to zero.", "The gap of these bands, 1.43 eV, is well under HSE06's, 2.54, but HSE06 can overstate the gaps of such compounds, so either may be the nearer.", "The remaining notes are on the crystal's structure and ground state.", "A non-collinear magnetic order, of which none was calculated, is likely to be lower.", "In its magnetic order, a distortion strains the crystal by up to 0.2% and shifts atoms by up to 0.02 Å, which is averaged out in the structure that is given."], "on_the_method": {"known_error": "We have no test on magnets or on bands as narrow as its holes', whose masses depend strongly on the functional and the U, and whose real carriers often hop as small polarons."}}, "run_times": {"this_property": ["r²SCAN+U single point with band energies, 10 runs (32 atoms, 192 k-points, spin-polarised): from 40 s (bands at 2 k-points) to 1.8 min (bands at 258 k-points) on 16 vCPUs (AMD EPYC), summing to 14 min.", "BoltzTraP2, band interpolation and Boltzmann transport (32 atoms, 22 bands, 804 irreducible k-points): 34 s on 4 vCPUs (Intel Xeon).", "Together these used 3.8 vCPU-hours."]}}